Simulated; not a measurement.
{"formula": "KTl2AgF8", "space_group": "Pmmm", "property": "refractive index and optical absorption", "method": {"name": "r²SCAN by independent particles, moved to HSE06's gap, without excitons, local fields, phonons or spin–orbit coupling", "program": "dft", "known_error": "In our tests on 54 crystals with direct gaps over 1.2 eV, it missed the refractive index measured below the gap by 3% on average, while Abbe numbers were about a quarter too high, and absorption near the edge was often only half the measured."}, "notes": ["The onsets share the error of HSE06's gap. In our tests on 80 compounds of Cu or Ag, HSE06 missed the measured gap by 0.35 eV on average, and was usually too narrow.", "The remaining notes are on the crystal's structure and ground state.", "r²SCAN puts Cu's and Ag's filled d levels too high, so such a compound's gap is typically 1 to 2 eV too narrow, and can close.", "With spin–orbit coupling a gap in r²SCAN is usually too narrow, so it needn't be nearer the real one than the gap without."], "caution": "Some of these results are doubtful; see the notes after them.", "values": {"refractive_index_at_long_wavelengths": 1.7, "electronic_permittivity": 2.89, "refractive_index_at_589_nm": 1.77, "refractive_index_at_589_nm_by_polarisation": {"along a": 1.78, "along b": 1.76, "along c": 1.77}, "birefringence_at_long_wavelengths": 0.012, "birefringence_at_589_nm": 0.018, "abbe_number": null, "onset_of_direct_absorption_at_1_per_μm_eV": 2.17, "onset_above_band_gap_eV": 0.41, "onset_of_direct_absorption_at_10_per_μm_eV": 4.75, "direct_absorption_at_589_nm_per_μm": 0.86, "efficiency_of_an_ideal_solar_cell_0.5_μm_thick_by_direct_absorption_percent": 17.0}, "structure": {"cell": {"a": 3.806, "b": 6.03, "c": 7.589}, "sites": [["K", "1a", 0, 0, 0], ["Tl", "2t", 0.5, 0.5, 0.252], ["Ag", "1c", 0, 0, 0.5], ["F", "2o", 0.5, 0.2921, 0], ["F", "2p", 0.5, 0.2839, 0.5], ["F", "4u", 0, 0.2882, 0.2559]], "relaxed_in": "r²SCAN", "starting_structure": "a calculated one from the Alexandria database"}, "ground_state": {"method": "r²SCAN", "program": "dft", "energy_above_hull_meV_per_atom": 38, "magnetic_order": "none"}, "notes_on_the_results": {"notes": ["Every transition is moved up by 1.33 eV, which makes the least direct gap 1.77 eV, as in HSE06. That is also its band gap, to within 0.02 eV.", "The transition across r²SCAN's least direct gap, at Γ, is forbidden or nearly so: its Kane energy 2|p|²/m is under 0.01 eV. The first transition at that point whose mean Kane energy is 1 eV or more lies 2.68 eV higher.", "Direct absorption that is under 1 per μm, but can still matter in a thick piece, begins at the least direct gap of 1.77 eV.", "The polarisations' onsets lie close together: their spread, from where one reaches 1 per μm to where all do, is 0.05 eV.", "Up to 9 eV, the mean ε₂, smoothed by 0.1 eV, has peaks of 1.3 at 5.3 eV and 2.3 at 8.4 eV.", "Light of 589 nm lies above the direct gap, so the index there is the real part of a complex one, which we haven't tested and which can change fast with the wavelength. The mean index doesn't rise from 656 nm to 486, where it is 1.77 and 1.76, so it has no Abbe number.", "Sunlight (AM1.5G) offers 20.6 mA/cm² above the band gap of 1.76 eV, of which a film 500 nm thick on a mirror, with no reflection at its front, absorbs 12.7. With only the radiative loss of a perfect absorber with that gap, a film's efficiency would be 17.0%. That is as uncertain as the absorption near the edge.", "The shift exceeds the gap that it corrects, so the strength of the absorption near the edge is uncertain. If p, d or f levels of Tl form a band edge, spin–orbit coupling mixes them, which can brighten a weak or forbidden transition, though not one that parity forbids.", "Spin–orbit coupling, which is left out, narrows the least direct gap by 0.12 eV, and may move the onsets by as much.", "The remaining notes are on the crystal's structure and ground state.", "The crystal's relaxation began in space group P-1 with 12 atoms in the primitive cell, and ended within 0.03 Å of the higher symmetry of space group Pmmm."]}, "run_times": {"this_property": ["HSE06 single point with band energies (12 atoms, 84 k-points, bands at 6 k-points): 22 s on 16 vCPUs (Intel Xeon).", "r²SCAN single point with independent-particle optics (12 atoms, 180 k-points, 45-point k-mesh for the optics, 93 bands, k·p interpolation between the k-points): 16 s on 16 vCPUs (Intel Xeon).", "r²SCAN single point with independent-particle optics (12 atoms, 180 k-points, 1 k-point for the optics, 15 empty bands): 21 s on 16 vCPUs (Intel Xeon).", "Together these used 16 vCPU-minutes."]}}